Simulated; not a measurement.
{"material": "amorphous Ti₀.₉Y₀.₁O₁.₉₅ on GaN", "family": "amorphous insulators on GaN and silicon carbide", "design": {"channel": "GaN", "host": "Ti", "guest": "Y", "share": 0.1, "nitrogen": 0}, "what": "one periodic stack of amorphous Ti₀.₉Y₀.₁O₁.₉₅ and GaN(0001), with two interfaces", "formula": "Ga120Ti33Y4H18N120O81", "method": "Quenched from the melt with the learned potential PET-MAD, and partly relaxed in r²SCAN with the channel's inner planes held. The barriers use this stack's line-up, HSE06 edges for the channel, and dielectric-dependent PBE0 edges for the vibrating glass. The channel is two mirrored halves, whose backs are capped with hydrogen and face each other across a gap.", "check_against_measurements": {"summary": "Barriers for holes were compared with 18 photoemission values from three groups, mostly of simple oxides on GaN. A change of insulator within one group's values was 0.63 eV off, against 1.03 eV for predicting no change, but among the metal oxides alone it was hardly better than predicting no change. Barriers for electrons failed the same check (1.6 eV off, no better than no change), and oxynitrides, the interface's own dipole and the other properties are unchecked.", "properties": {"barrier for holes": {"bar": "missed, with an error in a change of 0.63 eV, where 0.5 was allowed and predicting no change gives 1.03", "least_change_taken_as_resolved": "0.65 eV"}}, "failed": {"barrier for electrons": "an error in a change of 1.63 eV, against a bar of 0.50 and 1.60 for predicting no change"}}, "known_limit": "Against 12 measured cases on GaN and SiC, ten of this method's conduction edges were within about 0.8 eV, as often high as low. MgO's was about 3 eV too low, and that of an oxide of Al and Ti 1.5 eV too high. So a change in the barrier for electrons between insulators was no better than predicting none.", "caveats": ["By our own rule, a cell is partly crystallised if its cations' strongest Bragg peak is over half a perfect crystal's. Glassy ones have 0.15 to 0.4 of it, and some lie between.", "The hybrid's gaps of these glasses can miss those of real films by about 2 eV either way. Silica's is 9.9 eV against a measured 8.9 (Afanas'ev and Stesmans, 2000), and MgO's barriers on GaN are 2.3 eV for holes and 0.1 for electrons, against a measured 1.2 and 2.8 (Supardan and colleagues, 2019)."], "against_photoemission": "This very pair wasn't compared. In the check's TiO₂ on GaN, the insulator's conduction edge over the channel's valence edge is 0.53 eV above one group's measured value, and the barrier for holes is 0.34 eV above one group's measured value. This design may miss by another amount.", "quench_ps": 13.8, "partly_crystallised": false, "strongest_bragg_peak_of_the_cations": 0.296, "barriers_ev": {"electrons": 0.611, "holes": 0.895}, "r2scan_gap_at_one_k_point_ev": 2.412, "largest_force_left_ev_angstrom": 0.254, "structure_from_learned_potential": {"lattice_angstrom": [[9.567, 5.524, 0.0], [-9.567, 5.524, 0.0], [0.0, 0.0, 46.068]], "sites_fractional": [["Ga", 0.0003, 0.4969, 0.6105], ["Ga", 0.1645, 0.8313, 0.6085], ["Ga", 0.997, 0.9963, 0.6067], ["Ga", 0.1658, 0.3286, 0.6076], ["Ga", 0.3284, 0.6621, 0.6092], ["Ga", 0.3303, 0.1639, 0.6074], ["Ga", 0.4987, 0.4986, 0.6085], ["Ga", 0.6601, 0.831, 0.6099], ["Ga", 0.4998, 0.0016, 0.6111], ["Ga", 0.6628, 0.3295, 0.6086], ["Ga", 0.8317, 0.6656, 0.6077], ["Ga", 0.8297, 0.1616, 0.608], ["N", 0.1634, 0.6634, 0.5955], ["N", 0.3327, 0.998, 0.5956], ["N", 0.1644, 0.164, 0.5939], ["N", 0.3306, 0.4964, 0.5946], ["N", 0.4935, 0.832, 0.5956], ["N", 0.4964, 0.3318, 0.5947], ["N", 0.665, 0.6668, 0.5952], ["N", 0.8287, 0.9933, 0.5946], ["N", 0.6647, 0.1648, 0.5945], ["N", 0.8339, 0.4975, 0.5958], ["N", 0.9987, 0.8306, 0.5937], ["N", 0.9984, 0.33, 0.5956], ["Ga", 0.1662, 0.666, 0.553], ["Ga", 0.3339, 0.9995, 0.553], ["Ga", 0.1666, 0.1666, 0.5519], ["Ga", 0.3333, 0.4999, 0.5525], ["Ga", 0.4992, 0.8336, 0.5533], ["Ga", 0.4998, 0.3336, 0.5525], ["Ga", 0.6666, 0.6673, 0.5528], ["Ga", 0.8322, 0.9986, 0.5525], ["Ga", 0.6659, 0.1661, 0.5527], ["Ga", 0.8338, 0.4995, 0.5531], ["Ga", 0.0, 0.8328, 0.5521], ["Ga", 0.9996, 0.3332, 0.5529], ["N", 0.0, 0.5, 0.5388], ["N", 0.1667, 0.8333, 0.5388], ["N", 0.0, 0.0, 0.5388], ["N", 0.1667, 0.3333, 0.5388], ["N", 0.3333, 0.6667, 0.5388], ["N", 0.3333, 0.1667, 0.5388], ["N", 0.5, 0.5, 0.5388], ["N", 0.6667, 0.8333, 0.5388], ["N", 0.5, 0.0, 0.5388], ["N", 0.6667, 0.3333, 0.5388], ["N", 0.8333, 0.6667, 0.5388], ["N", 0.8333, 0.1667, 0.5388], ["Ga", 0.0, 0.5, 0.4963], ["Ga", 0.1667, 0.8333, 0.4963], ["Ga", 0.0, 0.0, 0.4963], ["Ga", 0.1667, 0.3333, 0.4963], ["Ga", 0.3333, 0.6667, 0.4963], ["Ga", 0.3333, 0.1667, 0.4963], ["Ga", 0.5, 0.5, 0.4963], ["Ga", 0.6667, 0.8333, 0.4963], ["Ga", 0.5, 0.0, 0.4963], ["Ga", 0.6667, 0.3333, 0.4963], ["Ga", 0.8333, 0.6667, 0.4963], ["Ga", 0.8333, 0.1667, 0.4963], ["N", 0.1667, 0.6667, 0.4824], ["N", 0.3333, 1.0, 0.4824], ["N", 0.1667, 0.1667, 0.4824], ["N", 0.3333, 0.5, 0.4824], ["N", 0.5, 0.8333, 0.4824], ["N", 0.5, 0.3333, 0.4824], ["N", 0.6667, 0.6667, 0.4824], ["N", 0.8333, 1.0, 0.4824], ["N", 0.6667, 0.1667, 0.4824], ["N", 0.8333, 0.5, 0.4824], ["N", 0.0, 0.8333, 0.4824], ["N", 1.0, 0.3333, 0.4824], ["Ga", 0.1667, 0.6667, 0.4399], ["Ga", 0.3333, 1.0, 0.4399], ["Ga", 0.1667, 0.1667, 0.4399], ["Ga", 0.3333, 0.5, 0.4399], ["Ga", 0.5, 0.8333, 0.4399], ["Ga", 0.5, 0.3333, 0.4399], ["Ga", 0.6667, 0.6667, 0.4399], ["Ga", 0.8333, 1.0, 0.4399], ["Ga", 0.6667, 0.1667, 0.4399], ["Ga", 0.8333, 0.5, 0.4399], ["Ga", 0.0, 0.8333, 0.4399], ["Ga", 1.0, 0.3333, 0.4399], ["N", 0.0, 0.5, 0.426], ["N", 0.1667, 0.8333, 0.426], ["N", 0.0, 0.0, 0.426], ["N", 0.1667, 0.3333, 0.426], ["N", 0.3333, 0.6667, 0.426], ["N", 0.3333, 0.1667, 0.426], ["N", 0.5, 0.5, 0.426], ["N", 0.6667, 0.8333, 0.426], ["N", 0.5, 0.0, 0.426], ["N", 0.6667, 0.3333, 0.426], ["N", 0.8333, 0.6667, 0.426], ["N", 0.8333, 0.1667, 0.426], ["Ga", 0.0, 0.5, 0.3835], ["Ga", 0.1667, 0.8333, 0.3835], ["Ga", 0.0, 0.0, 0.3835], ["Ga", 0.1667, 0.3333, 0.3835], ["Ga", 0.3333, 0.6667, 0.3835], ["Ga", 0.3333, 0.1667, 0.3835], ["Ga", 0.5, 0.5, 0.3835], ["Ga", 0.6667, 0.8333, 0.3835], ["Ga", 0.5, 0.0, 0.3835], ["Ga", 0.6667, 0.3333, 0.3835], ["Ga", 0.8333, 0.6667, 0.3835], ["Ga", 0.8333, 0.1667, 0.3835], ["N", 0.1667, 0.6667, 0.3696], ["N", 0.3333, 1.0, 0.3696], ["N", 0.1667, 0.1667, 0.3696], ["N", 0.3333, 0.5, 0.3696], ["N", 0.5, 0.8333, 0.3696], ["N", 0.5, 0.3333, 0.3696], ["N", 0.6667, 0.6667, 0.3696], ["N", 0.8333, 1.0, 0.3696], ["N", 0.6667, 0.1667, 0.3696], ["N", 0.8333, 0.5, 0.3696], ["N", 0.0, 0.8333, 0.3696], ["N", 1.0, 0.3333, 0.3696], ["H", 0.3333, 1.0, 0.3475], ["H", 0.1667, 0.1667, 0.3475], ["H", 0.3333, 0.5, 0.3475], ["H", 0.5, 0.8333, 0.3475], ["H", 0.6667, 0.6667, 0.3475], ["H", 0.6667, 0.1667, 0.3475], ["H", 0.8333, 0.5, 0.3475], ["H", 0.0, 0.8333, 0.3475], ["H", 1.0, 0.3333, 0.3475], ["Ga", 0.0041, 0.508, 0.0022], ["Ga", 0.169, 0.8406, 0.9994], ["Ga", 0.9912, 0.0013, 0.9971], ["Ga", 0.1667, 0.337, 0.001], ["Ga", 0.334, 0.6722, 0.0007], ["Ga", 0.3346, 0.1747, 0.0002], ["Ga", 0.5069, 0.5076, 0.9998], ["Ga", 0.6635, 0.8384, 0.0036], ["Ga", 0.5007, 0.0094, 0.999], ["Ga", 0.6722, 0.3386, 0.0004], ["Ga", 0.8333, 0.6672, 0.9988], ["Ga", 0.8313, 0.1679, 0.9998], ["N", 0.1691, 0.6752, 0.0151], ["N", 0.3335, 0.0069, 0.0137], ["N", 0.1612, 0.1652, 0.0132], ["N", 0.3377, 0.5057, 0.0139], ["N", 0.4965, 0.8413, 0.0147], ["N", 0.505, 0.3395, 0.0138], ["N", 0.6706, 0.6724, 0.014], ["N", 0.8329, 0.005, 0.0151], ["N", 0.668, 0.1709, 0.0145], ["N", 0.8353, 0.5055, 0.0149], ["N", 0.9987, 0.837, 0.0116], ["N", 0.9985, 0.3361, 0.0134], ["Ga", 0.1674, 0.6684, 0.0567], ["Ga", 0.3337, 0.0007, 0.056], ["Ga", 0.1653, 0.1654, 0.0557], ["Ga", 0.3344, 0.501, 0.0562], ["Ga", 0.4989, 0.8347, 0.0566], ["Ga", 0.5009, 0.334, 0.0561], ["Ga", 0.6675, 0.6667, 0.0564], ["Ga", 0.8345, 0.0014, 0.0567], ["Ga", 0.6668, 0.1669, 0.0563], ["Ga", 0.8333, 0.5007, 0.0567], ["Ga", 0.9998, 0.834, 0.0551], ["Ga", 0.9993, 0.3331, 0.0562], ["N", 0.0, 0.5, 0.0703], ["N", 0.1667, 0.8333, 0.0703], ["N", 0.0, 0.0, 0.0703], ["N", 0.1667, 0.3333, 0.0703], ["N", 0.3333, 0.6667, 0.0703], ["N", 0.3333, 0.1667, 0.0703], ["N", 0.5, 0.5, 0.0703], ["N", 0.6667, 0.8333, 0.0703], ["N", 0.5, 0.0, 0.0703], ["N", 0.6667, 0.3333, 0.0703], ["N", 0.8333, 0.6667, 0.0703], ["N", 0.8333, 0.1667, 0.0703], ["Ga", 0.0, 0.5, 0.1128], ["Ga", 0.1667, 0.8333, 0.1128], ["Ga", 0.0, 0.0, 0.1128], ["Ga", 0.1667, 0.3333, 0.1128], ["Ga", 0.3333, 0.6667, 0.1128], ["Ga", 0.3333, 0.1667, 0.1128], ["Ga", 0.5, 0.5, 0.1128], ["Ga", 0.6667, 0.8333, 0.1128], ["Ga", 0.5, 0.0, 0.1128], ["Ga", 0.6667, 0.3333, 0.1128], ["Ga", 0.8333, 0.6667, 0.1128], ["Ga", 0.8333, 0.1667, 0.1128], ["N", 0.1667, 0.6667, 0.1267], ["N", 0.3333, 1.0, 0.1267], ["N", 0.1667, 0.1667, 0.1267], ["N", 0.3333, 0.5, 0.1267], ["N", 0.5, 0.8333, 0.1267], ["N", 0.5, 0.3333, 0.1267], ["N", 0.6667, 0.6667, 0.1267], ["N", 0.8333, 1.0, 0.1267], ["N", 0.6667, 0.1667, 0.1267], ["N", 0.8333, 0.5, 0.1267], ["N", 0.0, 0.8333, 0.1267], ["N", 1.0, 0.3333, 0.1267], ["Ga", 0.1667, 0.6667, 0.1691], ["Ga", 0.3333, 1.0, 0.1691], ["Ga", 0.1667, 0.1667, 0.1691], ["Ga", 0.3333, 0.5, 0.1691], ["Ga", 0.5, 0.8333, 0.1691], ["Ga", 0.5, 0.3333, 0.1691], ["Ga", 0.6667, 0.6667, 0.1691], ["Ga", 0.8333, 1.0, 0.1691], ["Ga", 0.6667, 0.1667, 0.1691], ["Ga", 0.8333, 0.5, 0.1691], ["Ga", 0.0, 0.8333, 0.1691], ["Ga", 1.0, 0.3333, 0.1691], ["N", 0.0, 0.5, 0.183], ["N", 0.1667, 0.8333, 0.183], ["N", 0.0, 0.0, 0.183], ["N", 0.1667, 0.3333, 0.183], ["N", 0.3333, 0.6667, 0.183], ["N", 0.3333, 0.1667, 0.183], ["N", 0.5, 0.5, 0.183], ["N", 0.6667, 0.8333, 0.183], ["N", 0.5, 0.0, 0.183], ["N", 0.6667, 0.3333, 0.183], ["N", 0.8333, 0.6667, 0.183], ["N", 0.8333, 0.1667, 0.183], ["Ga", 0.0, 0.5, 0.2255], ["Ga", 0.1667, 0.8333, 0.2255], ["Ga", 0.0, 0.0, 0.2255], ["Ga", 0.1667, 0.3333, 0.2255], ["Ga", 0.3333, 0.6667, 0.2255], ["Ga", 0.3333, 0.1667, 0.2255], ["Ga", 0.5, 0.5, 0.2255], ["Ga", 0.6667, 0.8333, 0.2255], ["Ga", 0.5, 0.0, 0.2255], ["Ga", 0.6667, 0.3333, 0.2255], ["Ga", 0.8333, 0.6667, 0.2255], ["Ga", 0.8333, 0.1667, 0.2255], ["N", 0.1667, 0.6667, 0.2394], ["N", 0.3333, 1.0, 0.2394], ["N", 0.1667, 0.1667, 0.2394], ["N", 0.3333, 0.5, 0.2394], ["N", 0.5, 0.8333, 0.2394], ["N", 0.5, 0.3333, 0.2394], ["N", 0.6667, 0.6667, 0.2394], ["N", 0.8333, 1.0, 0.2394], ["N", 0.6667, 0.1667, 0.2394], ["N", 0.8333, 0.5, 0.2394], ["N", 0.0, 0.8333, 0.2394], ["N", 1.0, 0.3333, 0.2394], ["H", 0.3333, 1.0, 0.2615], ["H", 0.1667, 0.1667, 0.2615], ["H", 0.3333, 0.5, 0.2615], ["H", 0.5, 0.8333, 0.2615], ["H", 0.6667, 0.6667, 0.2615], ["H", 0.6667, 0.1667, 0.2615], ["H", 0.8333, 0.5, 0.2615], ["H", 0.0, 0.8333, 0.2615], ["H", 1.0, 0.3333, 0.2615], ["O", 0.1622, 0.3083, 0.6494], ["O", 0.649, 0.3355, 0.6475], ["O", 0.6974, 0.8748, 0.8158], ["Ti", 0.1419, 0.374, 0.7937], ["O", 0.0141, 0.1801, 0.7941], ["Ti", 0.3585, 0.8505, 0.7225], ["O", 0.1848, 0.3489, 0.9618], ["O", 0.3205, 0.6898, 0.9616], ["Ti", 0.1498, 0.1068, 0.7962], ["O", 0.0732, 0.9747, 0.6946], ["O", 0.7267, 0.3495, 0.9615], ["O", 0.0676, 0.6254, 0.913], ["Ti", 0.7684, 0.9466, 0.9404], ["O", 0.5445, 0.1892, 0.9088], ["Ti", 0.3497, 0.5375, 0.7355], ["O", 0.9128, 0.6771, 0.8087], ["Ti", 0.2081, 0.9249, 0.8485], ["O", 0.3541, 0.8758, 0.9143], ["Ti", 0.3731, 0.4182, 0.8851], ["O", 0.7542, 0.8726, 0.755], ["Ti", 0.6335, 0.8329, 0.722], ["O", 0.1864, 0.7274, 0.858], ["O", 0.4024, 0.7388, 0.8127], ["O", 0.5039, 0.5294, 0.648], ["O", 0.5023, 0.8737, 0.6991], ["O", 0.5212, 0.5099, 0.9592], ["O", 0.2827, 0.2018, 0.7021], ["Ti", 0.0259, 0.6416, 0.7313], ["O", 0.6005, 0.6846, 0.7011], ["O", 0.5118, 0.0705, 0.9603], ["O", 0.1887, 0.4467, 0.7587], ["O", 0.7633, 0.9865, 0.7014], ["O", 0.308, 0.6194, 0.6487], ["O", 0.1908, 0.0754, 0.8309], ["Ti", 0.4577, 0.103, 0.7737], ["Ti", 0.3318, 0.3711, 0.9429], ["Ti", 0.6739, 0.1713, 0.9383], ["O", 0.7044, 0.1943, 0.6935], ["O", 0.3624, 0.5103, 0.9165], ["O", 0.9879, 0.9287, 0.7888], ["Ti", 0.6699, 0.0181, 0.6704], ["O", 0.6555, 0.0177, 0.9131], ["Y", 0.7454, 0.7229, 0.7917], ["O", 0.2879, 0.2554, 0.9084], ["O", 0.6392, 0.8439, 0.9646], ["O", 0.3283, 0.9935, 0.7088], ["Ti", 0.909, 0.0532, 0.7615], ["Ti", 0.1701, 0.1478, 0.6691], ["O", 0.4176, 0.3353, 0.8549], ["Ti", 0.4506, 0.3664, 0.8181], ["O", 0.8484, 0.6771, 0.6478], ["Ti", 0.2967, 0.6528, 0.8437], ["O", 0.8971, 0.4473, 0.7204], ["O", 0.342, 0.2095, 0.961], ["Ti", 0.6663, 0.3682, 0.8926], ["Ti", 0.505, 0.9679, 0.8856], ["O", 0.3129, 0.5199, 0.6957], ["O", 0.9627, 0.6923, 0.6974], ["Ti", 0.8792, 0.503, 0.9389], ["Y", 0.8121, 0.4866, 0.6756], ["O", 0.2747, 0.3236, 0.8012], ["Ti", 0.191, 0.0362, 0.7261], ["Ti", 0.0658, 0.7994, 0.7849], ["O", 0.8121, 0.5694, 0.9056], ["Y", 0.4926, 0.1896, 0.6805], ["O", 0.0939, 0.8383, 0.7441], ["Ti", 0.949, 0.5211, 0.8126], ["O", 0.022, 0.9952, 0.6464], ["O", 0.5768, 0.5373, 0.8108], ["O", 0.3102, 0.5112, 0.8589], ["O", 0.744, 0.5807, 0.7549], ["O", 0.4497, 0.7218, 0.7432], ["O", 0.5186, 0.0309, 0.651], ["O", 0.0627, 0.0936, 0.7429], ["O", 0.8123, 0.6249, 0.9582], ["O", 0.6287, 0.0718, 0.8521], ["Ti", 0.1478, 0.4488, 0.6701], ["O", 0.3157, 0.1611, 0.6482], ["O", 0.8059, 0.3423, 0.9131], ["O", 0.1464, 0.8245, 0.6484], ["O", 0.4083, 0.9349, 0.7571], ["O", 0.811, 0.3453, 0.8067], ["O", 0.8085, 0.1174, 0.6464], ["O", 0.1935, 0.6769, 0.7185], ["O", 0.7982, 0.1356, 0.9594], ["O", 0.6597, 0.3321, 0.8558], ["O", 0.0108, 0.4796, 0.6515], ["O", 0.2102, 0.8689, 0.8091], ["Y", 0.3316, 0.0712, 0.9272], ["O", 0.0284, 0.3215, 0.6965], ["Ti", 0.6491, 0.2141, 0.8257], ["Ti", 0.0126, 0.6657, 0.8785], ["O", 0.1923, 0.8645, 0.9585], ["O", 0.1172, 0.4999, 0.8166], ["O", 0.5756, 0.0559, 0.7993], ["O", 0.449, 0.456, 0.7457], ["O", 0.6191, 0.4092, 0.7013], ["Ti", 0.5638, 0.9052, 0.8241], ["Ti", 0.482, 0.6498, 0.6683], ["Ti", 0.6015, 0.4328, 0.7394], ["O", 0.3643, 0.0137, 0.8691], ["O", 0.6124, 0.8252, 0.6495], ["O", 0.8513, 0.1732, 0.7493], ["O", 0.4674, 0.8164, 0.8638], ["O", 0.0528, 0.8456, 0.8725], ["O", 0.5624, 0.4635, 0.9017], ["Ti", 0.6767, 0.61, 0.9294], ["O", 0.5579, 0.2449, 0.75], ["O", 0.7255, 0.7783, 0.918], ["O", 0.0246, 0.5497, 0.9631], ["O", 0.2758, 0.093, 0.769], ["Ti", 0.8633, 0.2659, 0.7159], ["Ti", 0.2249, 0.7374, 0.9387], ["Ti", 0.006, 0.8211, 0.6669], ["O", 0.502, 0.2317, 0.8078], ["O", 0.0341, 0.6167, 0.7726], ["O", 0.928, 0.5294, 0.8517], ["O", 0.9284, 0.9798, 0.9586]]}, "structure_after_r2scan": {"lattice_angstrom": [[9.567, 5.524, 0.0], [-9.567, 5.524, 0.0], [0.0, 0.0, 46.068]], "sites_fractional": [["Ga", 0.0002, 0.4971, 0.6106], ["Ga", 0.1649, 0.831, 0.6085], ["Ga", 0.997, 0.9964, 0.6072], ["Ga", 0.1664, 0.329, 0.6077], ["Ga", 0.3288, 0.6625, 0.6089], ["Ga", 0.331, 0.1639, 0.6077], ["Ga", 0.4988, 0.4987, 0.6086], ["Ga", 0.6596, 0.8312, 0.6105], ["Ga", 0.5007, 0.0021, 0.6115], ["Ga", 0.6636, 0.3305, 0.6093], ["Ga", 0.832, 0.6659, 0.6081], ["Ga", 0.8303, 0.1624, 0.6081], ["N", 0.1634, 0.6633, 0.5954], ["N", 0.3334, 0.9982, 0.5957], ["N", 0.1649, 0.1639, 0.5942], ["N", 0.3313, 0.4966, 0.5945], ["N", 0.4943, 0.8327, 0.5958], ["N", 0.497, 0.332, 0.595], ["N", 0.6651, 0.6674, 0.5955], ["N", 0.8284, 0.9934, 0.595], ["N", 0.6652, 0.1656, 0.5948], ["N", 0.834, 0.4979, 0.5959], ["N", 0.9991, 0.8311, 0.5939], ["N", 0.9992, 0.3305, 0.5956], ["Ga", 0.1661, 0.666, 0.553], ["Ga", 0.3341, 0.9995, 0.5531], ["Ga", 0.1666, 0.1666, 0.5521], ["Ga", 0.3333, 0.4997, 0.5525], ["Ga", 0.4993, 0.8339, 0.5534], ["Ga", 0.4999, 0.3336, 0.5527], ["Ga", 0.6667, 0.6676, 0.553], ["Ga", 0.8321, 0.9985, 0.5527], ["Ga", 0.6659, 0.1662, 0.5529], ["Ga", 0.8338, 0.4996, 0.5532], ["Ga", 1.0, 0.8329, 0.5523], ["Ga", 0.9997, 0.3333, 0.553], ["N", 0.0, 0.5, 0.5388], ["N", 0.1667, 0.8333, 0.5388], ["N", 0.0, 0.0, 0.5388], ["N", 0.1667, 0.3333, 0.5388], ["N", 0.3333, 0.6667, 0.5388], ["N", 0.3333, 0.1667, 0.5388], ["N", 0.5, 0.5, 0.5388], ["N", 0.6667, 0.8333, 0.5388], ["N", 0.5, 0.0, 0.5388], ["N", 0.6667, 0.3333, 0.5388], ["N", 0.8333, 0.6667, 0.5388], ["N", 0.8333, 0.1667, 0.5388], ["Ga", 0.0, 0.5, 0.4963], ["Ga", 0.1667, 0.8333, 0.4963], ["Ga", 0.0, 0.0, 0.4963], ["Ga", 0.1667, 0.3333, 0.4963], ["Ga", 0.3333, 0.6667, 0.4963], ["Ga", 0.3333, 0.1667, 0.4963], ["Ga", 0.5, 0.5, 0.4963], ["Ga", 0.6667, 0.8333, 0.4963], ["Ga", 0.5, 0.0, 0.4963], ["Ga", 0.6667, 0.3333, 0.4963], ["Ga", 0.8333, 0.6667, 0.4963], ["Ga", 0.8333, 0.1667, 0.4963], ["N", 0.1667, 0.6667, 0.4824], ["N", 0.3333, 1.0, 0.4824], ["N", 0.1667, 0.1667, 0.4824], ["N", 0.3333, 0.5, 0.4824], ["N", 0.5, 0.8333, 0.4824], ["N", 0.5, 0.3333, 0.4824], ["N", 0.6667, 0.6667, 0.4824], ["N", 0.8333, 1.0, 0.4824], ["N", 0.6667, 0.1667, 0.4824], ["N", 0.8333, 0.5, 0.4824], ["N", 0.0, 0.8333, 0.4824], ["N", 1.0, 0.3333, 0.4824], ["Ga", 0.1667, 0.6667, 0.4399], ["Ga", 0.3333, 1.0, 0.4399], ["Ga", 0.1667, 0.1667, 0.4399], ["Ga", 0.3333, 0.5, 0.4399], ["Ga", 0.5, 0.8333, 0.4399], ["Ga", 0.5, 0.3333, 0.4399], ["Ga", 0.6667, 0.6667, 0.4399], ["Ga", 0.8333, 1.0, 0.4399], ["Ga", 0.6667, 0.1667, 0.4399], ["Ga", 0.8333, 0.5, 0.4399], ["Ga", 0.0, 0.8333, 0.4399], ["Ga", 1.0, 0.3333, 0.4399], ["N", 0.0, 0.5, 0.426], ["N", 0.1667, 0.8333, 0.426], ["N", 0.0, 0.0, 0.426], ["N", 0.1667, 0.3333, 0.426], ["N", 0.3333, 0.6667, 0.426], ["N", 0.3333, 0.1667, 0.426], ["N", 0.5, 0.5, 0.426], ["N", 0.6667, 0.8333, 0.426], ["N", 0.5, 0.0, 0.426], ["N", 0.6667, 0.3333, 0.426], ["N", 0.8333, 0.6667, 0.426], ["N", 0.8333, 0.1667, 0.426], ["Ga", 0.0, 0.5, 0.3835], ["Ga", 0.1667, 0.8333, 0.3835], ["Ga", 0.0, 0.0, 0.3835], ["Ga", 0.1667, 0.3333, 0.3835], ["Ga", 0.3333, 0.6667, 0.3835], ["Ga", 0.3333, 0.1667, 0.3835], ["Ga", 0.5, 0.5, 0.3835], ["Ga", 0.6667, 0.8333, 0.3835], ["Ga", 0.5, 0.0, 0.3835], ["Ga", 0.6667, 0.3333, 0.3835], ["Ga", 0.8333, 0.6667, 0.3835], ["Ga", 0.8333, 0.1667, 0.3835], ["N", 0.1667, 0.6667, 0.3696], ["N", 0.3333, 1.0, 0.3696], ["N", 0.1667, 0.1667, 0.3696], ["N", 0.3333, 0.5, 0.3696], ["N", 0.5, 0.8333, 0.3696], ["N", 0.5, 0.3333, 0.3696], ["N", 0.6667, 0.6667, 0.3696], ["N", 0.8333, 1.0, 0.3696], ["N", 0.6667, 0.1667, 0.3696], ["N", 0.8333, 0.5, 0.3696], ["N", 0.0, 0.8333, 0.3696], ["N", 1.0, 0.3333, 0.3696], ["H", 0.3333, 1.0, 0.3475], ["H", 0.1667, 0.1667, 0.3475], ["H", 0.3333, 0.5, 0.3475], ["H", 0.5, 0.8333, 0.3475], ["H", 0.6667, 0.6667, 0.3475], ["H", 0.6667, 0.1667, 0.3475], ["H", 0.8333, 0.5, 0.3475], ["H", 0.0, 0.8333, 0.3475], ["H", 1.0, 0.3333, 0.3475], ["Ga", 0.0046, 0.5061, 0.0017], ["Ga", 0.1713, 0.8378, 0.9993], ["Ga", 0.9942, 0.9984, 0.9975], ["Ga", 0.1719, 0.3386, 0.0002], ["Ga", 0.3349, 0.6693, 0.0001], ["Ga", 0.3349, 0.1737, 0.9996], ["Ga", 0.5059, 0.5057, 0.0018], ["Ga", 0.6658, 0.836, 0.0031], ["Ga", 0.5042, 0.0088, 0.9995], ["Ga", 0.6739, 0.3359, 0.0011], ["Ga", 0.8319, 0.6634, 0.9981], ["Ga", 0.8347, 0.1654, 0.0005], ["N", 0.1708, 0.6731, 0.0147], ["N", 0.3354, 0.0065, 0.0131], ["N", 0.1636, 0.1656, 0.0128], ["N", 0.3384, 0.5055, 0.0147], ["N", 0.4981, 0.8389, 0.014], ["N", 0.505, 0.3359, 0.0138], ["N", 0.6725, 0.6707, 0.0145], ["N", 0.835, 0.0016, 0.0151], ["N", 0.671, 0.1689, 0.015], ["N", 0.8367, 0.504, 0.0149], ["N", 0.0003, 0.833, 0.0114], ["N", 0.0026, 0.3356, 0.0129], ["Ga", 0.1676, 0.6681, 0.0566], ["Ga", 0.3337, 0.0009, 0.0559], ["Ga", 0.1656, 0.1658, 0.0556], ["Ga", 0.3339, 0.501, 0.0566], ["Ga", 0.499, 0.8343, 0.0564], ["Ga", 0.5007, 0.3331, 0.0563], ["Ga", 0.6682, 0.667, 0.0567], ["Ga", 0.8344, 0.0007, 0.0568], ["Ga", 0.6671, 0.1666, 0.0567], ["Ga", 0.8336, 0.5009, 0.0567], ["Ga", 0.9997, 0.8331, 0.0551], ["Ga", 0.0002, 0.3334, 0.056], ["N", 0.0, 0.5, 0.0703], ["N", 0.1667, 0.8333, 0.0703], ["N", 0.0, 0.0, 0.0703], ["N", 0.1667, 0.3333, 0.0703], ["N", 0.3333, 0.6667, 0.0703], ["N", 0.3333, 0.1667, 0.0703], ["N", 0.5, 0.5, 0.0703], ["N", 0.6667, 0.8333, 0.0703], ["N", 0.5, 0.0, 0.0703], ["N", 0.6667, 0.3333, 0.0703], ["N", 0.8333, 0.6667, 0.0703], ["N", 0.8333, 0.1667, 0.0703], ["Ga", 0.0, 0.5, 0.1128], ["Ga", 0.1667, 0.8333, 0.1128], ["Ga", 0.0, 0.0, 0.1128], ["Ga", 0.1667, 0.3333, 0.1128], ["Ga", 0.3333, 0.6667, 0.1128], ["Ga", 0.3333, 0.1667, 0.1128], ["Ga", 0.5, 0.5, 0.1128], ["Ga", 0.6667, 0.8333, 0.1128], ["Ga", 0.5, 0.0, 0.1128], ["Ga", 0.6667, 0.3333, 0.1128], ["Ga", 0.8333, 0.6667, 0.1128], ["Ga", 0.8333, 0.1667, 0.1128], ["N", 0.1667, 0.6667, 0.1267], ["N", 0.3333, 1.0, 0.1267], ["N", 0.1667, 0.1667, 0.1267], ["N", 0.3333, 0.5, 0.1267], ["N", 0.5, 0.8333, 0.1267], ["N", 0.5, 0.3333, 0.1267], ["N", 0.6667, 0.6667, 0.1267], ["N", 0.8333, 1.0, 0.1267], ["N", 0.6667, 0.1667, 0.1267], ["N", 0.8333, 0.5, 0.1267], ["N", 0.0, 0.8333, 0.1267], ["N", 1.0, 0.3333, 0.1267], ["Ga", 0.1667, 0.6667, 0.1691], ["Ga", 0.3333, 1.0, 0.1691], ["Ga", 0.1667, 0.1667, 0.1691], ["Ga", 0.3333, 0.5, 0.1691], ["Ga", 0.5, 0.8333, 0.1691], ["Ga", 0.5, 0.3333, 0.1691], ["Ga", 0.6667, 0.6667, 0.1691], ["Ga", 0.8333, 1.0, 0.1691], ["Ga", 0.6667, 0.1667, 0.1691], ["Ga", 0.8333, 0.5, 0.1691], ["Ga", 0.0, 0.8333, 0.1691], ["Ga", 1.0, 0.3333, 0.1691], ["N", 0.0, 0.5, 0.183], ["N", 0.1667, 0.8333, 0.183], ["N", 0.0, 0.0, 0.183], ["N", 0.1667, 0.3333, 0.183], ["N", 0.3333, 0.6667, 0.183], ["N", 0.3333, 0.1667, 0.183], ["N", 0.5, 0.5, 0.183], ["N", 0.6667, 0.8333, 0.183], ["N", 0.5, 0.0, 0.183], ["N", 0.6667, 0.3333, 0.183], ["N", 0.8333, 0.6667, 0.183], ["N", 0.8333, 0.1667, 0.183], ["Ga", 0.0, 0.5, 0.2255], ["Ga", 0.1667, 0.8333, 0.2255], ["Ga", 0.0, 0.0, 0.2255], ["Ga", 0.1667, 0.3333, 0.2255], ["Ga", 0.3333, 0.6667, 0.2255], ["Ga", 0.3333, 0.1667, 0.2255], ["Ga", 0.5, 0.5, 0.2255], ["Ga", 0.6667, 0.8333, 0.2255], ["Ga", 0.5, 0.0, 0.2255], ["Ga", 0.6667, 0.3333, 0.2255], ["Ga", 0.8333, 0.6667, 0.2255], ["Ga", 0.8333, 0.1667, 0.2255], ["N", 0.1667, 0.6667, 0.2394], ["N", 0.3333, 1.0, 0.2394], ["N", 0.1667, 0.1667, 0.2394], ["N", 0.3333, 0.5, 0.2394], ["N", 0.5, 0.8333, 0.2394], ["N", 0.5, 0.3333, 0.2394], ["N", 0.6667, 0.6667, 0.2394], ["N", 0.8333, 1.0, 0.2394], ["N", 0.6667, 0.1667, 0.2394], ["N", 0.8333, 0.5, 0.2394], ["N", 0.0, 0.8333, 0.2394], ["N", 1.0, 0.3333, 0.2394], ["H", 0.3333, 1.0, 0.2615], ["H", 0.1667, 0.1667, 0.2615], ["H", 0.3333, 0.5, 0.2615], ["H", 0.5, 0.8333, 0.2615], ["H", 0.6667, 0.6667, 0.2615], ["H", 0.6667, 0.1667, 0.2615], ["H", 0.8333, 0.5, 0.2615], ["H", 0.0, 0.8333, 0.2615], ["H", 1.0, 0.3333, 0.2615], ["O", 0.1637, 0.3094, 0.6493], ["O", 0.6518, 0.338, 0.6482], ["O", 0.6638, 0.8507, 0.8156], ["Ti", 0.1482, 0.3763, 0.7943], ["O", 0.0256, 0.1834, 0.7929], ["Ti", 0.3613, 0.8611, 0.7273], ["O", 0.2159, 0.3646, 0.9617], ["O", 0.3128, 0.6721, 0.9605], ["Ti", 0.1452, 0.0981, 0.8023], ["O", 0.0897, 0.9768, 0.6936], ["O", 0.7308, 0.3391, 0.9628], ["O", 0.0518, 0.6315, 0.9131], ["Ti", 0.7818, 0.9255, 0.9395], ["O", 0.5567, 0.1436, 0.9066], ["Ti", 0.358, 0.5468, 0.7351], ["O", 0.9075, 0.6845, 0.809], ["Ti", 0.1603, 0.9423, 0.8557], ["O", 0.3649, 0.8615, 0.914], ["Ti", 0.3504, 0.4581, 0.8845], ["O", 0.7508, 0.8783, 0.7554], ["Ti", 0.6331, 0.8412, 0.7224], ["O", 0.1667, 0.7557, 0.8589], ["O", 0.3682, 0.7487, 0.8148], ["O", 0.5028, 0.525, 0.6483], ["O", 0.5172, 0.9082, 0.7045], ["O", 0.5213, 0.5068, 0.9621], ["O", 0.2836, 0.2115, 0.7022], ["Ti", 0.0251, 0.6538, 0.7327], ["O", 0.5858, 0.685, 0.7023], ["O", 0.5231, 0.0644, 0.9605], ["O", 0.2027, 0.4513, 0.7595], ["O", 0.7682, 0.9798, 0.6998], ["O", 0.3086, 0.6198, 0.6482], ["O", 0.1421, 0.0927, 0.8406], ["Ti", 0.44, 0.1072, 0.7765], ["Ti", 0.3505, 0.3643, 0.9415], ["Ti", 0.6945, 0.1741, 0.9407], ["O", 0.7138, 0.2003, 0.694], ["O", 0.4629, 0.5597, 0.914], ["O", 0.9777, 0.9357, 0.7885], ["Ti", 0.6758, 0.0239, 0.6711], ["O", 0.6847, 0.0022, 0.9134], ["Y", 0.7423, 0.7254, 0.7898], ["O", 0.2612, 0.3015, 0.9061], ["O", 0.6479, 0.8304, 0.9639], ["O", 0.3392, 0.01, 0.7132], ["Ti", 0.9131, 0.0573, 0.7608], ["Ti", 0.1729, 0.1482, 0.6691], ["O", 0.4589, 0.4465, 0.8571], ["Ti", 0.4583, 0.3771, 0.8219], ["O", 0.8489, 0.676, 0.648], ["Ti", 0.2815, 0.6871, 0.8492], ["O", 0.9022, 0.4559, 0.722], ["O", 0.3385, 0.2006, 0.9592], ["Ti", 0.6586, 0.3491, 0.8945], ["Ti", 0.5399, 0.9698, 0.8906], ["O", 0.3094, 0.5256, 0.6957], ["O", 0.9629, 0.6964, 0.6979], ["Ti", 0.8754, 0.5058, 0.939], ["Y", 0.8132, 0.4886, 0.6767], ["O", 0.2799, 0.3289, 0.8072], ["Ti", 0.1952, 0.0518, 0.7268], ["Ti", 0.061, 0.8091, 0.7863], ["O", 0.7905, 0.5532, 0.9032], ["Y", 0.4959, 0.1896, 0.6809], ["O", 0.0834, 0.8448, 0.7462], ["Ti", 0.938, 0.5177, 0.8115], ["O", 0.0196, 0.9949, 0.6468], ["O", 0.5798, 0.5152, 0.8021], ["O", 0.2479, 0.5304, 0.8684], ["O", 0.7574, 0.592, 0.753], ["O", 0.4467, 0.7307, 0.7443], ["O", 0.5208, 0.0312, 0.6514], ["O", 0.0519, 0.092, 0.7383], ["O", 0.8023, 0.6115, 0.9579], ["O", 0.619, 0.0678, 0.8544], ["Ti", 0.147, 0.4492, 0.6698], ["O", 0.3184, 0.16, 0.6485], ["O", 0.8072, 0.337, 0.9144], ["O", 0.1474, 0.8245, 0.6483], ["O", 0.3786, 0.9283, 0.7634], ["O", 0.7863, 0.3456, 0.8075], ["O", 0.8124, 0.1227, 0.6467], ["O", 0.1952, 0.6931, 0.7206], ["O", 0.8108, 0.1318, 0.9605], ["O", 0.6261, 0.3257, 0.8566], ["O", 0.0102, 0.4811, 0.6515], ["O", 0.1922, 0.9312, 0.8124], ["Y", 0.3467, 0.0515, 0.9287], ["O", 0.0308, 0.3254, 0.6969], ["Ti", 0.6338, 0.2103, 0.8274], ["Ti", 0.9766, 0.6592, 0.8791], ["O", 0.2026, 0.8569, 0.9584], ["O", 0.088, 0.4799, 0.8145], ["O", 0.5645, 0.0564, 0.8015], ["O", 0.4591, 0.4681, 0.7451], ["O", 0.621, 0.4021, 0.7037], ["Ti", 0.5443, 0.8996, 0.8245], ["Ti", 0.4789, 0.6466, 0.6678], ["Ti", 0.6076, 0.437, 0.7414], ["O", 0.2839, 0.0273, 0.8826], ["O", 0.6093, 0.8234, 0.6501], ["O", 0.8543, 0.1793, 0.7498], ["O", 0.4604, 0.8142, 0.8646], ["O", 0.9905, 0.827, 0.8733], ["O", 0.5421, 0.3797, 0.9164], ["Ti", 0.646, 0.5877, 0.9285], ["O", 0.5587, 0.2518, 0.7554], ["O", 0.7402, 0.7673, 0.9174], ["O", 0.0216, 0.5447, 0.9624], ["O", 0.2699, 0.1115, 0.7693], ["Ti", 0.8701, 0.2771, 0.7171], ["Ti", 0.2227, 0.7259, 0.9376], ["Ti", 0.0079, 0.8227, 0.6667], ["O", 0.4703, 0.2128, 0.8133], ["O", 0.0371, 0.6286, 0.7747], ["O", 0.9195, 0.5292, 0.8512], ["O", 0.9429, 0.972, 0.9588]]}, "definitions": "The barrier for holes is the channel's valence edge less the insulator's, and that for electrons is the insulator's conduction edge less the channel's. By our own rule, the glass's valence edge passes over one filled level for every 20 anions, which in oxides usually puts it 0.2 to 0.7 eV under the highest, and with nitrogen can put it further. Its conduction edge passes over up to as many empty levels that are spread over fewer than ten atoms.", "run_times": ["r²SCAN and HSE06 on the channel's crystal (4 atoms): 11 s on 16 vCPUs (Intel Xeon).", "melt, quench and vibrations of the glass with PET-MAD, 6 runs (106 atoms): 1,101 to 1,842 s each on 4 vCPUs (AMD EPYC, Intel Xeon).", "r²SCAN relaxation of the glass in the DFT code, 6 runs (106 atoms): 194 to 820 s each on 16 vCPUs (Intel Xeon).", "levels of the glass in the DFT code, once with HSE06 and twice with dielectric-dependent PBE0, 6 runs (106 atoms): 251 to 844 s each on 16 vCPUs (AMD EPYC, Intel Xeon).", "melt and quench of the insulator on the channel with PET-MAD, 10 runs (286 atoms): 1,001 to 1,907 s each on 16 vCPUs (AMD EPYC).", "r²SCAN relaxation of the stack in the DFT code, 10 runs (376 atoms): 337 to 769 s each on 16 vCPUs (AMD EPYC, Intel Xeon)."]}